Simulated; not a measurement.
{"title": "HF adding across the Si–N back bond (to *NH) of (*N)₂(*NH)SiF, with H₂O as the proton's relay, on β-Si₃N₄(0001) with 6.0 NH₂ and 6.0 NH per nm² (strained by +2%)", "sort": "addition across a back bond", "process": "chemical etching, by neutral molecules or atoms in a vacuum, with no ions, light or solvent", "equation": "(*N)₂(*NH)SiF + HF(g) + H₂O(g) → (*N)₂SiF₂···*NH₂ + H₂O(g)", "notation": "A star marks an atom that is bound to the rest of the solid, a dot a dangling bond, and (g) one molecule or atom in the gas.", "surface": "β-Si₃N₄(0001) with 6.0 NH₂ and 6.0 NH per nm². The slab was stretched by 2% along both directions of its plane, and its held atoms kept their heights. On the reacting Si atom, F took the place of NH₂.", "molecules": ["HF, hydrogen fluoride", "H₂O, water"], "series": [{"series": "A molecule breaks one of a surface atom's bonds (the etchant: HF; the surface: β-Si₃N₄(0001) with 6.0 NH₂ and 6.0 NH per nm²; the site: 1; the bond: to *NH (a back bond); the atom's end groups: F; the atom's bonds to the solid: 3; the strain, in %: 2)", "what_changes": "the proton's relay", "here": "H₂O"}, {"series": "A molecule breaks one of a surface atom's bonds (the etchant: HF; the proton's relay: H₂O; the surface: β-Si₃N₄(0001) with 6.0 NH₂ and 6.0 NH per nm²; the site: 1; the bond: to *NH (a back bond); the atom's end groups: F; the atom's bonds to the solid: 3)", "what_changes": "the strain, in %", "here": "2"}], "method": {"slab": "The slab was cut from the bulk crystal, with five atomic planes. Its lowest layers are held at the bulk's places, and their cut bonds are capped with H. Its top was annealed with the learned potential PET-MAD-S 1.6, and r²SCAN+rVV10 then chose among several forms. For this record DFT relaxed all but the 60 held atoms of the slab's 157 (Si₄₅N₆₈H₄₃F), in a periodic cell of 13.42 by 13.42 Å at 120° (1.56 nm²) that is 25 Å high. The cell's sides and the held atoms' places were set beforehand, with our DFT code, another plane-wave PAW code.", "dft": "Plane-wave PAW DFT in VASP 6.6.1, with a cutoff of 500 eV, the Γ point alone, Gaussian smearing of 0.01 eV and a dipole correction. Each gas is one molecule in a box, at the same cutoff. The PAW datasets are VASP's F_GW_new, H_GW, N_GW_new, O_GW_new and Si, whose projectors are applied in real space on slabs. Structures were converged on r²SCAN+rVV10's own forces, to 0.03 eV/Å unless a doubt says otherwise, by our optimiser, in which a learned potential only chooses the next point. Each energy is then a single point from a fresh start, with its total moment held at a whole number. Where a closed shell on a slab had orbitals that polarise easily, or a narrow gap, a start with opposed moments was tried too, and a triplet if that won, if the gap was narrow or, in r²SCAN+rVV10, if one atom had filled and empty levels close together. A molecule with a small gap was tried at other total moments. Other methods began from r²SCAN+rVV10's moments, and on a slab kept an open shell's total. The lowest state is given, and that search can miss a lower one. The values in HSE06-D3(BJ), rev-vdW-DF2 and RPBE are such single points on r²SCAN+rVV10's structures, and not those methods' own minima or saddles. RPBE has no dispersion term, so can put a state that dispersion binds, as it does a large adsorbed molecule, far too high. Short launches in RPBE start each run, seed its spins, and print the charges of r²SCAN+rVV10's orbitals, which they then hold still. Their energies and forces, of which VASP can warn, aren't used. HSE06's exact exchange is on VASP's coarser grid (PRECFOCK = Fast), which by an estimate puts about 1% of such cases off by 0.02 to 0.05 eV, or over 10% of a small value.", "search": "Paths were searched with the potential PET-MAD (PET-MAD-S 1.6, learned from r²SCAN without spin), with D3(BJ) added. From 1 choice of reacting atoms it relaxed 332 poses with the bonds half made, tried to climb from 50 of them to saddles, and drove the bonds from 30 other starts, and found 7 paths, repeats included. 4 of the lowest paths were then tried in DFT. A path, or another reaction altogether, may exist. Beside those counts, a second search from 38 new starts, with another learned potential, offered DFT two further paths. The lowest product was also sought by a second search, from new starts.", "zero_point_terms": "They are harmonic, from the vibrations of 12 atoms at and around the reacting bonds, with all the others held. DFT's are from central differences of 0.03 Å, which soften the turning of an X–H, so that a free H₂'s or HF's reads up to about 200i cm⁻¹. "}, "known_errors": ["Where 17 saddles from the same search were set against experiments, mostly for small molecules on silicon and metals, r²SCAN+rVV10's energy from the gas was off by 0.38 eV on average (70% of their mean size), and too low in 16. Against seven measured activation energies of eliminations from silanes, halodisilanes and germanes in the gas, r²SCAN+rVV10 with zero-point terms was off by 0.18 eV on average (8%), and missed our mark on the changes between like reactions (0.28 eV off, or about 100% of their mean size). On those molecules ωB97M-V (7%) and CCSD(T) (5%) met our marks. The highest step of one atom's removal didn't predict the measured activation energies of eight whole etches of Si and SiO₂, and missed our mark. Three of those, all by halogens or their atoms, had a stage for which no path to a stable product was found, and the other five were off by 0.8 eV on average (about 80%). These checks, and any counts of repeated searches, are from calculations in our DFT code, another code. The quickest 26 of 28 steps that were searched afresh in both codes had the same sort of outcome, though in one a search found only a part of the path. Their r²SCAN+rVV10 barriers and other energies differed by a mean 0.018 eV (under 2%), and by at most 0.05 eV but for two reaction energies (0.13 and 0.28 eV), whose searches probably found different products. The other 2 weren't compared.", "In a random 44 steps with a whole barrier, a harder search from another seed moved that by a mean 0.04 eV (3%), and lowered no highest saddle by over 0.05 eV, but in two it found only a barrier 0.3 or 0.5 eV (5 or 48%) higher. Of eight with a partial or stray path, it lowered one by 1.05 eV (75% of those barriers' mean). Of 11 with no barrier, it gave a saddle in one. ", "Energies are electronic ones, extrapolated to no smearing, with no zero-point, thermal or entropy terms and no spin–orbit coupling. They hold for this slab and coverage, and the slab's size wasn't varied for this case."], "doubts": ["The crystal's own narrow channels run straight through the slab, to its held back."], "reacting_bonds": {"mechanism_searched": "The reacting Si atom gains F, and its N gains H. The proton goes by way of H₂O, which takes it and gives up one of its own. The learned potential found no product in which those two stay apart, so they may keep a dative bond (···).", "where_the_product's_search_began": "by a relay", "bonds_to_form": ["Si85–F158", "O160–H159", "N99–H161"], "bonds_to_break": ["F158–H159", "O160–H161"], "bonds_free_to_break_or_stay": ["Si85–N99"]}, "outcome": "No path for this step was found, so the barrier is unknown. The search ended thus: “It reacted in another way first.” The product is the lowest that a separate search with the potential found, relaxed by DFT.", "values": [{"quantity": "barrier", "definition": "No path was found.", "eV": null}, {"quantity": "adsorption energy", "definition": "The energy of the adsorbed complex less that of the reactants apart. It's negative where the gas binds, before it reacts. Only places near the reacting sites were searched.", "eV": {"r²SCAN+rVV10": -1.27, "HSE06-D3(BJ)": -1.18, "rev-vdW-DF2": -1.16, "RPBE": -0.63}, "agreement": "The slab's 3 methods with dispersion agree on the sign, and span 0.11 eV, or 9% of r²SCAN+rVV10's value. RPBE, without dispersion, has the same sign as r²SCAN+rVV10.", "zero_point_term_to_add_eV": {"r²SCAN+rVV10": 0.19}}, {"quantity": "reaction energy", "definition": "The energy of the products apart less that of the reactants apart. It's negative where the step releases energy.", "eV": {"r²SCAN+rVV10": -0.02, "HSE06-D3(BJ)": 0.14, "rev-vdW-DF2": 0.07, "RPBE": 0.56}, "agreement": "The slab's 3 methods with dispersion lie on both sides of zero, and span 0.16 eV.", "zero_point_term_to_add_eV": {"r²SCAN+rVV10": 0.14}}], "states": {"about": "All of these are r²SCAN+rVV10's, unless a key names another method. An atom's number is its place in the cell, and a bonded neighbour is any atom within about 1.3 times the sum of the covalent radii, which at a saddle can be a mere contact. Energies count from the surface before the step, with any arriving gas far away. Stiff vibrations are the harmonic ones above 1300 cm⁻¹, of the atoms around the reacting bonds alone. A slab's gap and edges are those of the whole thin slab at its k-points, surface states and underside included, so they aren't the material's own. Where a molecule has no bound empty level, its LUMO is a state of its box. The dipole is the whole cell's, and is positive where its positive end is on top. Bader's charges are from VASP's smooth valence density, in basins that critic2 found, and in tests lay up to 0.23 e from those of our DFT code (about 6% of Si's, and 10% of H's). ", "in_order": [{"state": "the surface before the step", "is": "a minimum", "lengths_Å": {"Si85–N99": 1.71}, "stiff_vibrations_per_cm": [3370], "bonded_neighbours_Å": {"Si85": "F157 1.61, N99 1.71, N79 1.72, N94 1.73", "N99": "H132 1.02, Si85 1.71, Si72 1.73"}, "bader_charges_e": {"Si85": 3.14, "N99": -2.0}, "gap_eV": {"r²SCAN+rVV10": 3.93, "HSE06-D3(BJ)": 4.37}, "band_edges_from_the_vacuum_eV": {"r²SCAN+rVV10": {"highest_filled": -4.48, "lowest_empty": -0.55}, "HSE06-D3(BJ)": {"highest_filled": -5.1, "lowest_empty": -0.74}}, "dipole_e_Å": 0.63, "angles_deg": {"Si85–N99–Si72": 128}}, {"state": "the first arriving gas", "is": "a molecule of HF", "lengths_Å": {"F158–H159": 0.92}, "stiff_vibrations_per_cm": [4055], "bonded_neighbours_Å": {"F158": "H159 0.92", "H159": "F158 0.92"}, "bader_charges_e": {"F158": -0.77, "H159": 0.77}, "homo_lumo_gap_eV": {"r²SCAN+rVV10": 9.72, "HSE06-D3(BJ)": 10.73}}, {"state": "the second arriving gas", "is": "a molecule of H₂O", "lengths_Å": {"O160–H161": 0.96}, "stiff_vibrations_per_cm": [1629, 3778, 3882], "bonded_neighbours_Å": {"O160": "H161 0.96, H162 0.96", "H161": "O160 0.96"}, "bader_charges_e": {"O160": -1.25, "H161": 0.62}, "homo_lumo_gap_eV": {"r²SCAN+rVV10": 7.19, "HSE06-D3(BJ)": 7.95}}, {"state": "the adsorbed complex", "is": "a minimum off the path, the lowest that was found with the gas whole, which may lie at another site", "energy_eV": -1.27, "lengths_Å": {"O160–H159": 1.53, "F158–H159": 0.97, "O160–H161": 0.99, "H161–N140": 1.85, "H162–N134": 1.99}, "stiff_vibrations_per_cm": [1667, 3020, 3260, 3352, 3467], "bonded_neighbours_Å": {"N134": "H136 1.02, H138 1.02, Si87 1.75", "N140": "H144 1.02, H146 1.02, Si89 1.75", "F158": "H159 0.97", "H159": "F158 0.97", "O160": "H162 0.98, H161 0.99", "H161": "O160 0.99", "H162": "O160 0.98"}, "bader_charges_e": {"N134": -1.64, "N140": -1.64, "F158": -0.82, "H159": 0.76, "O160": -1.33, "H161": 0.66, "H162": 0.64, "sum over the atoms from the gas": -0.09}, "gap_eV": {"r²SCAN+rVV10": 4.21, "HSE06-D3(BJ)": 4.72}, "dipole_e_Å": -0.04}, {"state": "the surface after the step", "is": "a minimum", "lengths_Å": {"Si85–F158": 1.7, "N99–H161": 1.05, "Si85–N99": 1.92}, "stiff_vibrations_per_cm": [1611, 2959, 3138], "bonded_neighbours_Å": {"Si85": "F157 1.68, F158 1.70, N94 1.74, N79 1.83, N99 1.92", "N99": "H132 1.04, H161 1.05, Si72 1.77, Si85 1.92", "F158": "Si85 1.70", "H161": "N99 1.05"}, "bader_charges_e": {"Si85": 3.17, "N99": -1.81, "F158": -0.87, "H161": 0.52}, "gap_eV": {"r²SCAN+rVV10": 3.93, "HSE06-D3(BJ)": 4.44}, "band_edges_from_the_vacuum_eV": {"r²SCAN+rVV10": {"highest_filled": -4.64, "lowest_empty": -0.71}, "HSE06-D3(BJ)": {"highest_filled": -5.25, "lowest_empty": -0.81}}, "dipole_e_Å": 0.49}, {"state": "the leaving gas", "is": "a molecule of H₂O", "lengths_Å": {"O160–H159": 0.96}, "stiff_vibrations_per_cm": [1632, 3779, 3883], "bonded_neighbours_Å": {"H159": "O160 0.96", "O160": "H162 0.96, H159 0.96"}, "bader_charges_e": {"H159": 0.62, "O160": -1.23}, "homo_lumo_gap_eV": {"r²SCAN+rVV10": 7.19, "HSE06-D3(BJ)": 7.95}}]}, "structures": {"about": "Positions in Å of the reacting groups and the atoms that hold them, with the vacuum along +z. The minima and saddles are r²SCAN+rVV10's. The slab is periodic in its plane, so two bonded atoms may be printed a cell apart.", "the surface before the step": "Si72 -1.20 2.45 11.54; N79 2.01 1.41 11.51; Si85 1.56 2.30 12.92; N94 2.24 3.88 13.11; N99 -0.14 2.47 12.91; H132 -0.45 3.17 13.59; F157 2.04 1.48 14.22", "the surface after the step": "Si72 -1.25 2.47 11.46; N79 1.96 1.41 11.60; Si85 1.67 2.21 13.22; N94 2.28 3.84 13.11; N99 -0.21 2.46 12.90; H132 -0.39 3.34 13.43; F157 2.85 1.23 13.91; F158 1.06 2.19 14.80; H161 -0.67 1.78 13.54"}, "run_times": ["r²SCAN+rVV10 relaxation in VASP, with the learned potential PET-MAD choosing the steps (157 atoms): 772 s on 16 vCPUs (Intel Xeon).", "r²SCAN+rVV10 single point in VASP, after a rough start in RPBE, 16 runs (157 to 162 atoms): 270 to 1,138 s each on 32 vCPUs (AMD EPYC, Intel Xeon).", "search for the lowest product with the learned potential PET-MAD and D3(BJ), 3 runs (159 to 162 atoms): 353 to 1,058 s each on 16 vCPUs (AMD EPYC, Intel Xeon).", "search for the step's paths with the learned potential PET-MAD and D3(BJ), 2 runs (162 atoms): 11,108 to 16,411 s each on 16 vCPUs (AMD EPYC).", "starts for a second search with the learned potential PET-MAD and D3(BJ), 2 runs (162 atoms): 336 to 612 s each on 8 vCPUs (AMD EPYC, Intel Xeon).", "searches for saddles and their ends with a learned potential, and not DFT, 2 runs (162 atoms): 135 to 170 s each on one shared H100.", "single points on a second search's paths with the learned potential PET-MAD and D3(BJ), 2 runs (162 atoms): 273 to 356 s each on 4 vCPUs (AMD EPYC, Intel Xeon).", "r²SCAN+rVV10 relaxation in VASP, with the learned potential PET-MAD choosing the steps, 15 runs (157 to 162 atoms): 295 to 1,754 s each on 32 vCPUs (AMD EPYC, Intel Xeon).", "r²SCAN+rVV10 relaxation of a molecule in VASP, with the learned potential PET-MAD choosing the steps, 3 runs (2 to 3 atoms): 79 to 112 s each on 8 vCPUs (AMD EPYC, Intel Xeon).", "r²SCAN+rVV10 single point of a molecule in VASP, after a rough start in RPBE, 3 runs (2 to 3 atoms): 91 to 112 s each on 8 vCPUs (AMD EPYC, Intel Xeon).", "r²SCAN+rVV10 search for saddles and their ends in VASP, with the learned potential PET-MAD choosing the steps, 2 runs (162 atoms): 17,783 to 59,076 s each on 32 vCPUs (AMD EPYC, Intel Xeon).", "first guesses at the step's saddles with the learned potential PET-MAD and D3(BJ) (159 atoms): 896 s on 16 vCPUs (AMD EPYC).", "relaxations with a learned potential, and not DFT (159 atoms): 28 s on one shared H100.", "checks of the proposed structures with the learned potential PET-MAD and D3(BJ) (159 atoms): 31 s on 8 vCPUs (AMD EPYC).", "rev-vdW-DF2 single point of a molecule in VASP, after a rough start in RPBE, 3 runs (2 to 3 atoms): 23 to 38 s each on 8 vCPUs (AMD EPYC, Intel Xeon).", "RPBE single point of a molecule in VASP, after a rough start in RPBE, 3 runs (2 to 3 atoms): 15 to 20 s each on 8 vCPUs (AMD EPYC, Intel Xeon).", "HSE06-D3(BJ) single point of a molecule in VASP, after a rough start in RPBE, 3 runs (2 to 3 atoms): 19 to 30 s each on 8 vCPUs (AMD EPYC, Intel Xeon).", "rev-vdW-DF2 single point in VASP, after a rough start in RPBE, 4 runs (157 to 162 atoms): 240 to 356 s each on 16 vCPUs (AMD EPYC, Intel Xeon).", "RPBE single point in VASP, after a rough start in RPBE, 4 runs (157 to 162 atoms): 211 to 312 s each on 16 vCPUs (AMD EPYC, Intel Xeon).", "HSE06-D3(BJ) single point in VASP, after a rough start in RPBE, 4 runs (157 to 162 atoms): 515 to 721 s each on 32 vCPUs (AMD EPYC, Intel Xeon).", "r²SCAN+rVV10 force constants by finite differences in VASP, 4 runs (157 to 162 atoms): 4,965 to 6,146 s each on 32 vCPUs (AMD EPYC, Intel Xeon).", "r²SCAN+rVV10 force constants by finite differences in VASP, 3 runs (2 to 3 atoms): 263 to 425 s each on 8 vCPUs (AMD EPYC, Intel Xeon)."]}